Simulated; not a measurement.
{"material": "amorphous Si₇₁P₂₉ oxide", "family": "silicate glasses and oxynitrides", "design": {"base": "Si", "second": "P", "second_percent": 29, "third": null, "third_percent": 0, "fourth": null, "fourth_percent": 0, "nitrogen": 0}, "nominal_atomic_percent": {"O": 68.2, "P": 9.22, "Si": 22.58}, "method": "One cell of this glass, which learned potentials quenched from the melt and DFT then relaxed. One cell's values scatter about the glass's. Springs kept the hot anions from pairing. So fast a quench leaves more disorder than a real glass has, and the composition may really crystallise or unmix. VASP then calculated the cells in r²SCAN+rVV10 at one k-point, without spin. A cell counts as relaxed if no force is over 0.15 eV/Å. A learned potential proposes how the ions follow a strain or a field, and directions in which it slides are pinned. That can leave one cell's modulus a fifth too high. The moduli are Voigt's averages, an upper bound. Neighbours are counted within 1.32 times the cation's usual distance to its three nearest anions, and their means are over the cations. The mean bond length averages each kind of bond's median. The formation energy is from the elements' crystals and molecules, whose runs had their own cutoff and k-meshes, with no correction. The electrons' responses are plain r²SCAN's. The spectrum is of independent electrons on a finer mesh, with the empty bands raised by HSE06's shift. Tauc's line is fitted where α is 30,000 to 200,000 per cm, and no gap is given where it ends well below the cells' lowest transitions. The index is at 633 nm, from ε∞ in a finite field, with that spectrum's dispersion.", "check_against_measurements": {"summary": "Against measurements on dense films and bulk glasses of oxides and oxynitrides, this method's mean error, and its root-mean-square error in a change, were: density 1% low and 5% (45 cases); Young's modulus 18% low and 21% (29 cases); index 1% high and 3% (34 cases); dielectric constant κ 3% low and 37% (76 cases); Tauc gap 13% low and 23% (31 cases, and 1 with no value). Over amorphous materials of all sorts, they were 1% high and 2% for 50 bond lengths, and 1% high and 13% for 53 coordination numbers. No formation energy or thermal conductivity was compared.", "properties": {"density": {"bar": "met", "least_change_taken_as_resolved": "12%"}, "Young's modulus": {"bar": "missed, with an error in a change of 21% (23% among films), against a bar of 11% and 64% for predicting no change", "least_change_taken_as_resolved": "26%"}, "refractive index": {"bar": "missed, with an error in a change of 4.1% among films, against a bar of 3.5% and 19% for predicting no change", "least_change_taken_as_resolved": "7%"}, "dielectric constant κ": {"bar": "missed, with an error in a change of 37% (45% among films), against a bar of 15% and 90% for predicting no change", "least_change_taken_as_resolved": "57%"}, "Tauc gap": {"bar": "missed, with an error in a change of 23%, against a bar of 9% and 39% for predicting no change", "least_change_taken_as_resolved": "26%"}, "mean bond length": {"bar": "missed, with an error in a change of 2.7% among films, against a bar of 2% and 22% for predicting no change", "least_change_taken_as_resolved": "4%"}, "mean coordination number": {"bar": "missed, with an error in a change of 13% (15% among films), against a bar of 10% and 69% for predicting no change", "least_change_taken_as_resolved": "17%"}}}, "atoms_in_the_cell": {"O": 69, "P": 10, "Si": 22}, "density_g_per_cm3": 2.387, "youngs_modulus_gpa": 62.785, "mean_coordination": 4.062, "mean_bond_length_angstrom": 1.602, "formation_energy_ev_per_atom": -2.71, "static_dielectric_constant": 4.083, "refractive_index": 1.493, "tauc_gap_ev": 7.657, "bulk_modulus_gpa": 41.989, "shear_modulus_gpa": 25.098, "electronic_dielectric_constant": 2.204, "hse06_gap_between_levels_at_gamma_ev": 6.651, "failures": [], "structure_from_the_learned_potential": {"cubic_cell_side_angstrom": 11.293, "positions_angstrom": {"O": [[10.048, 10.8, 10.067], [3.526, 2.313, 8.941], [9.783, 3.719, 4.303], [8.598, 1.807, 0.928], [6.509, 4.588, 3.683], [3.815, 1.659, 6.39], [7.303, 8.901, 5.606], [1.324, 2.668, 11.066], [8.218, 8.829, 3.128], [9.846, 8.525, 6.499], [8.652, 1.825, 5.646], [1.511, 2.579, 7.168], [3.863, 10.655, 10.185], [7.77, 4.254, 5.948], [5.82, 1.323, 9.817], [11.267, 10.446, 7.787], [5.47, 6.155, 8.182], [3.06, 6.825, 0.259], [3.96, 3.423, 2.575], [7.903, 2.342, 8.887], [1.183, 5.272, 11.138], [9.974, 7.083, 2.316], [4.325, 2.987, 0.1], [10.119, 1.296, 3.699], [8.157, 9.213, 10.616], [10.418, 3.185, 2.004], [11.267, 0.8, 0.881], [5.36, 5.48, 5.775], [1.138, 0.467, 9.896], [5.961, 9.809, 3.408], [0.413, 4.022, 8.979], [3.215, 6.721, 7.038], [6.018, 2.211, 1.62], [6.994, 7.031, 10.049], [1.006, 7.472, 1.699], [2.359, 9.324, 0.574], [10.657, 1.612, 8.421], [3.685, 4.181, 7.151], [10.988, 9.4, 2.78], [7.378, 6.502, 2.399], [6.091, 8.72, 0.78], [0.866, 2.825, 3.873], [1.027, 8.146, 7.326], [7.805, 7.16, 7.402], [6.095, 1.802, 7.4], [7.838, 3.832, 11.077], [7.512, 11.167, 8.45], [7.657, 1.622, 3.357], [1.788, 6.865, 9.379], [8.694, 6.865, 4.775], [3.315, 8.79, 8.672], [5.8, 3.81, 9.413], [8.434, 10.898, 4.529], [10.214, 3.886, 11.043], [5.78, 0.336, 5.305], [10.262, 8.397, 9.099], [7.05, 11.058, 1.468], [4.487, 10.728, 1.456], [3.647, 8.005, 2.576], [5.631, 2.843, 5.284], [4.663, 10.731, 7.798], [7.907, 5.015, 8.691], [10.487, 8.6, 0.39], [8.297, 4.272, 2.051], [3.37, 4.981, 9.838], [5.656, 9.114, 9.483], [2.515, 0.731, 0.608], [5.836, 4.697, 1.348], [10.266, 3.612, 6.862]], "P": [[10.983, 8.274, 1.858], [4.399, 9.883, 8.947], [2.448, 5.934, 10.465], [7.01, 5.017, 2.32], [4.91, 3.288, 1.497], [10.785, 2.825, 3.424], [8.721, 1.062, 4.305], [1.12, 1.138, 0.056], [6.882, 1.163, 8.64], [5.322, 1.498, 6.043]], "Si": [[2.602, 7.932, 1.451], [2.361, 7.63, 8.057], [8.637, 7.3, 3.201], [10.907, 8.861, 7.673], [6.297, 4.302, 5.257], [0.439, 3.943, 10.589], [9.138, 3.428, 5.764], [6.713, 8.532, 10.586], [3.284, 10.606, 0.415], [7.021, 6.367, 8.564], [9.103, 3.374, 0.824], [5.848, 9.968, 1.801], [3.094, 2.718, 7.428], [0.08, 2.94, 7.841], [8.433, 7.846, 6.103], [7.419, 3.767, 9.565], [9.738, 9.252, 10.39], [11.068, 0.176, 9.022], [4.785, 2.657, 9.865], [7.345, 1.295, 1.746], [4.4, 5.626, 7.101], [7.341, 9.673, 4.207]]}}, "structure_relaxed_by_dft": {"cubic_cell_side_angstrom": 11.222, "positions_angstrom": {"O": [[9.863, 10.845, 10.065], [3.586, 2.182, 8.837], [9.936, 3.784, 4.326], [8.3, 1.736, 1.123], [6.542, 4.632, 3.605], [3.858, 1.629, 6.265], [7.219, 9.158, 5.364], [1.323, 2.622, 11.197], [8.147, 8.951, 2.937], [9.679, 8.574, 6.492], [8.979, 1.855, 5.831], [1.552, 2.533, 7.086], [3.763, 10.724, 9.939], [7.816, 4.225, 5.868], [5.96, 1.18, 9.534], [11.2, 10.365, 7.851], [5.375, 6.139, 8.165], [3.043, 6.71, 0.278], [3.72, 3.669, 2.205], [7.948, 2.355, 8.589], [1.14, 5.215, 11.148], [9.886, 7.148, 2.336], [4.682, 2.647, 0.078], [10.31, 1.36, 3.801], [7.946, 9.252, 10.78], [10.284, 3.097, 1.985], [11.208, 0.707, 1.03], [5.384, 5.442, 5.726], [1.071, 0.487, 9.94], [5.675, 9.188, 3.431], [0.593, 3.932, 9.018], [3.168, 6.681, 6.922], [5.883, 2.298, 2.132], [7.005, 7.031, 9.937], [0.964, 7.494, 1.668], [2.308, 9.259, 0.304], [10.62, 1.645, 8.366], [3.686, 4.149, 7.133], [11.024, 9.41, 2.852], [7.315, 6.543, 2.302], [5.839, 8.269, 0.829], [1.041, 2.981, 3.603], [0.877, 7.994, 7.436], [7.553, 7.292, 7.237], [6.201, 1.632, 7.12], [7.754, 3.629, 10.895], [7.726, 11.06, 8.203], [7.893, 1.991, 3.668], [1.919, 6.621, 9.302], [8.503, 6.994, 4.708], [3.223, 8.731, 8.608], [5.795, 3.694, 9.162], [8.534, 10.941, 4.54], [10.109, 3.679, 10.925], [5.684, 0.344, 4.961], [9.989, 8.417, 9.126], [6.953, 11.088, 2.586], [4.502, 10.398, 1.289], [3.606, 8.144, 2.296], [5.627, 2.856, 5.155], [4.73, 10.505, 7.613], [7.858, 5.053, 8.559], [10.379, 8.701, 0.456], [8.301, 4.361, 1.901], [3.398, 4.703, 10.038], [5.509, 9.062, 9.553], [2.519, 0.68, 0.676], [5.857, 4.669, 1.262], [10.332, 3.8, 6.92]], "P": [[10.862, 8.329, 1.901], [4.351, 9.799, 8.819], [2.457, 5.73, 10.459], [7.011, 5.051, 2.231], [4.897, 3.292, 1.464], [10.844, 2.864, 3.366], [8.922, 1.138, 4.458], [1.099, 1.096, 0.189], [7.026, 1.093, 8.371], [5.336, 1.466, 5.818]], "Si": [[2.453, 7.916, 1.205], [2.307, 7.528, 7.999], [8.49, 7.43, 3.145], [10.711, 8.814, 7.703], [6.352, 4.294, 5.171], [0.434, 3.844, 10.618], [9.258, 3.504, 5.777], [6.572, 8.425, 10.625], [3.288, 10.548, 0.262], [6.956, 6.41, 8.439], [8.971, 3.226, 0.809], [4.981, 9.008, 2.024], [3.139, 2.655, 7.342], [0.166, 2.955, 7.819], [8.214, 8.064, 5.972], [7.414, 3.727, 9.359], [9.516, 9.307, 10.421], [10.943, 0.214, 9.027], [4.903, 2.48, 9.705], [7.23, 1.376, 2.261], [4.382, 5.598, 7.014], [7.135, 9.923, 3.847]]}}, "run_times": ["melt and quench on the learned potential PET-MAD-S 1.6 (with VASP's single points, to correct its pressure), 6 runs (97 to 104 atoms): 5,704 to 8,629 s each on 4 vCPUs (AMD EPYC, Intel Xeon).", "r²SCAN+rVV10 relaxation in VASP, 6 runs (97 to 104 atoms): 290 to 1,538 s each on 16 vCPUs (AMD EPYC, Intel Xeon).", "r²SCAN response to a field in VASP, 4 runs (97 to 104 atoms): 677 to 1,994 s each on 16 vCPUs (AMD EPYC, Intel Xeon).", "r²SCAN response to a field in VASP (again, by damped steps, as the Born charges had missed their sum rule), 2 runs (104 atoms): 1,597 to 2,429 s each on 16 vCPUs (AMD EPYC, Intel Xeon).", "r²SCAN+rVV10 force constants in VASP, 4 runs (97 to 104 atoms): 502 to 667 s each on 16 vCPUs (AMD EPYC, Intel Xeon).", "r²SCAN+rVV10 elastic constants in VASP, 6 runs (97 to 104 atoms): 798 to 1,339 s each on 16 vCPUs (AMD EPYC, Intel Xeon).", "HSE06 levels in VASP, 4 runs (97 to 104 atoms): 146 to 221 s each on 16 vCPUs (AMD EPYC, Intel Xeon).", "r²SCAN optical spectrum in VASP, 4 runs (97 to 104 atoms): 386 to 609 s each on 16 vCPUs (AMD EPYC)."]}